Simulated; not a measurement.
{"formula": "C12H23PSe", "space_group": "P-1", "property": "spin–orbit splittings at the band edges", "method": {"name": "r²SCAN with spin–orbit coupling", "program": "dft", "known_error": "In our tests on 11 semiconductors with no atom heavier than tellurium, r²SCAN's split-off energies were typically 5% under the measured ones (in Carrier and Wei, arXiv:cond-mat/0403409), while its gaps are usually too narrow, and its spin splittings have had only one test against measurement (Sakano et al., arXiv:1205.3005)."}, "notes": ["The bands, and so the gap, were made self-consistent with spin–orbit coupling, with no atom moved.", "The crystal has an inversion, which with time reversal keeps every level twofold, so no band's spins are split.", "Coordinates of k are in the reciprocal axes of the conventional cell.", "The remaining notes are on the crystal's structure and ground state.", "In a crystal of molecules, the gap in r²SCAN+rVV10 was typically 35 to 45% narrower than by G₀W₀ in our tests."], "structure": {"cell": {"a": 6.987, "b": 9.691, "c": 10.469, "alpha": 115.78, "beta": 102.02, "gamma": 92.23}, "sites": [["C", "2i", 0.0357, 0.4232, 0.2792], ["C", "2i", 0.0566, 0.5279, 0.8382], ["C", "2i", 0.0574, 0.7343, 0.7427], ["C", "2i", 0.2094, 0.957, 0.3454], ["C", "2i", 0.2286, 0.917, 0.4727], ["C", "2i", 0.2612, 0.8728, 0.0911], ["C", "2i", 0.2838, 0.549, 0.8837], ["C", "2i", 0.2853, 0.7671, 0.7844], ["C", "2i", 0.3004, 0.8458, 0.2266], ["C", "2i", 0.3526, 0.4874, 0.6298], ["C", "2i", 0.3818, 0.4516, 0.7611], ["C", "2i", 0.3842, 0.6598, 0.6674], ["H", "2i", 0.0045, 0.4049, 0.7992], ["H", "2i", 0.0016, 0.5904, 0.9357], ["H", "2i", 0.0026, 0.8273, 0.8257], ["H", "2i", 0.0055, 0.7452, 0.6416], ["H", "2i", 0.0325, 0.513, 0.3871], ["H", "2i", 0.0531, 0.9544, 0.2978], ["H", "2i", 0.1022, 0.8525, 0.0412], ["H", "2i", 0.1362, 0.807, 0.4384], ["H", "2i", 0.1923, 0.4184, 0.2805], ["H", "2i", 0.1842, 1.0055, 0.5652], ["H", "2i", 0.206, 0.434, 0.5572], ["H", "2i", 0.2404, 0.7264, 0.1958], ["H", "2i", 0.2814, 0.0758, 0.3846], ["H", "2i", 0.3145, 0.9925, 0.1182], ["H", "2i", 0.3264, 0.5149, 0.9713], ["H", "2i", 0.3276, 0.887, 0.8068], ["H", "2i", 0.3261, 0.3295, 0.7233], ["H", "2i", 0.3292, 0.6725, 0.5678], ["H", "2i", 0.3814, 0.9044, 0.5126], ["H", "2i", 0.46, 0.8579, 0.2704], ["H", "2i", 0.4559, 0.4294, 0.5655], ["H", "2i", 0.457, 0.2968, 0.295], ["H", "2i", 0.4596, 0.5325, 0.1897], ["P", "2i", 0.3835, 0.752, 0.9531], ["Se", "2i", 0.3026, 0.2, 0.9671]], "relaxed_in": "r²SCAN+rVV10", "starting_structure": "a measured one from the Crystallography Open Database"}, "values": {"r²SCAN_gap_without_the_coupling_eV": 4.35, "r²SCAN_gap_with_the_coupling_eV": 4.32, "valence_top_at": "zone-boundary point k = (0.5, 0, 0)", "conduction_bottom_at": "near k = (0.02, 0.33, −0.6)", "valence_spin_splitting_meV": 0, "valence_spin_splitting_coefficient_α_eV_Å": 0, "conduction_spin_splitting_meV": 0, "conduction_spin_splitting_coefficient_α_eV_Å": 0}, "ground_state": {"method": "r²SCAN+rVV10", "program": "dft", "energy_above_hull_meV_per_atom": 41, "magnetic_order": "none"}, "notes_on_the_results": {"notes": ["Without the coupling, the valence edge at the zone-boundary point k = (0.5, 0, 0) has three levels within 258 meV. With it, the second pair of levels there lies 134 meV lower than the first, and the third 343 meV lower. The closest fit to one threefold level has a split-off energy of 214 meV. That doesn't count as a value, since without the coupling another level lies only 61 meV beyond them, and may be among those pairs.", "Without the coupling, the conduction edge isn't a threefold level that lies clear of the other bands, so it gets no split-off energy."]}, "run_times": {"this_property": ["r²SCAN single point, 2 runs (74 atoms): 10 s (24 k-points) and 33 s (80 k-points) on 16 vCPUs (Intel Xeon).", "r²SCAN single point with band energies, 3 runs (74 atoms, 24 k-points): from 23 s (bands at 15 k-points) to 40 s (bands at 46 k-points) on 16 vCPUs (Intel Xeon), summing to 1.7 min.", "r²SCAN+SOC single point with band energies (74 atoms, 24 k-points, with a search for the band edges over many further k-points): 77 s on 16 vCPUs (Intel Xeon).", "Together these used 59 vCPU-minutes."]}}